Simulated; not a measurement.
{"formula": "LaMgFe2O6", "space_group": "P1", "property": "electric field gradients and quadrupole couplings", "method": {"name": "r²SCAN+U (U = 2.5 eV on Fe)", "program": "dft", "known_error": "In our tests on 74 crystals, none a known magnet or with a U, 83 quadrupole couplings lay typically 10% from the measured ones, but small ones can be far off, and in four salts with nearly degenerate d orbitals Fe's Mössbauer splittings were mostly 1.6 to 3 times too large."}, "notes": ["The gradients are for atoms at rest. Vzz is the tensor's principal value of largest size. A coupling is the size of eQVzz/h, for the isotope's tabulated quadrupole moment Q (Stone, IAEA, INDC(NDS)-0833, 2021). A site's number counts its element's sites in the structure's order.", "The gradients are those of the magnetic state, whose order, uneven filling of the orbitals or slight distortion can give a site a gradient or an asymmetry that the structure's symmetry forbids. Where it makes a site's atoms differ, the largest is given. An NQR line leaves out the hyperfine field of that order, which would split it.", "The remaining notes are on the crystal's structure and ground state.", "In our tests on oxides, the gap in r²SCAN with a U missed measured ones by 0.5 eV on average, and was about as often too wide as too narrow.", "r²SCAN+U can choose the wrong magnetic order, or give one to a crystal that really has none."], "caution": "Some of these results are doubtful; see the notes after them.", "values": {"sites": {"La1": {"Vzz_1e21_V_per_m2": 16.5, "asymmetry": 0.11, "Vzz_axis": "at 85° to its shortest bond (to O)", "isotope": "139La", "quadrupole_coupling_size_MHz": 82.2, "highest_NQR_line_MHz": 17.6}, "La2": {"Vzz_1e21_V_per_m2": 15.1, "asymmetry": 0.06, "Vzz_axis": "at 80° to its shortest bond (to O)", "isotope": "139La", "quadrupole_coupling_size_MHz": 75.3, "highest_NQR_line_MHz": 16.1}, "Mg1": {"Vzz_1e21_V_per_m2": 1.49, "asymmetry": 0.85, "isotope": "25Mg", "quadrupole_coupling_size_MHz": 7.16, "highest_NQR_line_MHz": 1.94}, "Mg2": {"Vzz_1e21_V_per_m2": -1.7, "asymmetry": 0.85, "isotope": "25Mg", "quadrupole_coupling_size_MHz": 8.19, "highest_NQR_line_MHz": 2.22}, "Fe1": {"Vzz_1e21_V_per_m2": -0.65, "asymmetry": 0.98}, "Fe2": {"Vzz_1e21_V_per_m2": 5.53, "asymmetry": 0.01}, "Fe3": {"Vzz_1e21_V_per_m2": -6.68, "asymmetry": 0.14}, "Fe4": {"Vzz_1e21_V_per_m2": 1.65, "asymmetry": 0.07}, "O1": {"Vzz_1e21_V_per_m2": 6.16, "asymmetry": 0.21, "isotope": "17O", "quadrupole_coupling_size_MHz": 3.81, "highest_NQR_line_MHz": 1.13}, "O2": {"Vzz_1e21_V_per_m2": 4.97, "asymmetry": 0.3, "isotope": "17O", "quadrupole_coupling_size_MHz": 3.07, "highest_NQR_line_MHz": 0.906}, "O3": {"Vzz_1e21_V_per_m2": 11.8, "asymmetry": 0.29, "isotope": "17O", "quadrupole_coupling_size_MHz": 7.3, "highest_NQR_line_MHz": 2.16}, "O4": {"Vzz_1e21_V_per_m2": 9.23, "asymmetry": 0.07, "isotope": "17O", "quadrupole_coupling_size_MHz": 5.71, "highest_NQR_line_MHz": 1.71}, "O5": {"Vzz_1e21_V_per_m2": 3.5, "asymmetry": 0.09, "isotope": "17O", "quadrupole_coupling_size_MHz": 2.16, "highest_NQR_line_MHz": 0.648}, "O6": {"Vzz_1e21_V_per_m2": 9.23, "asymmetry": 0.21, "isotope": "17O", "quadrupole_coupling_size_MHz": 5.71, "highest_NQR_line_MHz": 1.7}, "O7": {"Vzz_1e21_V_per_m2": 11.1, "asymmetry": 0.13, "isotope": "17O", "quadrupole_coupling_size_MHz": 6.9, "highest_NQR_line_MHz": 2.06}, "O8": {"Vzz_1e21_V_per_m2": 4.87, "asymmetry": 0.21, "isotope": "17O", "quadrupole_coupling_size_MHz": 3.02, "highest_NQR_line_MHz": 0.898}, "O9": {"Vzz_1e21_V_per_m2": 12.9, "asymmetry": 0.31, "isotope": "17O", "quadrupole_coupling_size_MHz": 7.98, "highest_NQR_line_MHz": 2.35}, "O10": {"Vzz_1e21_V_per_m2": 9.71, "asymmetry": 0.08, "isotope": "17O", "quadrupole_coupling_size_MHz": 6.01, "highest_NQR_line_MHz": 1.8}, "O11": {"Vzz_1e21_V_per_m2": 3.57, "asymmetry": 0.11, "isotope": "17O", "quadrupole_coupling_size_MHz": 2.21, "highest_NQR_line_MHz": 0.662}, "O12": {"Vzz_1e21_V_per_m2": 4.63, "asymmetry": 0.31, "isotope": "17O", "quadrupole_coupling_size_MHz": 2.86, "highest_NQR_line_MHz": 0.844}}}, "structure": {"cell": {"a": 5.345, "b": 5.483, "c": 7.569, "alpha": 91.82, "beta": 90.18, "gamma": 90.01}, "sites": [["La", "1a", 0, 0, 0], ["La", "1a", 0.4946, 0.4888, 0.4847], ["Mg", "1a", 0.4995, 0.5832, 0.9498], ["Mg", "1a", 0.9931, 0.9052, 0.5359], ["Fe", "1a", 0.4957, 0.9939, 0.2465], ["Fe", "1a", 0.4985, 0.0125, 0.7381], ["Fe", "1a", 0.9943, 0.4931, 0.2384], ["Fe", "1a", 0.9977, 0.4759, 0.7475], ["O", "1a", 0.0568, 0.5314, 0.4872], ["O", "1a", 0.2084, 0.7891, 0.7717], ["O", "1a", 0.2416, 0.226, 0.2097], ["O", "1a", 0.2872, 0.7064, 0.1827], ["O", "1a", 0.3199, 0.3143, 0.7997], ["O", "1a", 0.379, 0.9976, 0.4859], ["O", "1a", 0.561, 0.9633, 0.0005], ["O", "1a", 0.7048, 0.7047, 0.7145], ["O", "1a", 0.731, 0.2493, 0.2775], ["O", "1a", 0.7722, 0.7891, 0.3058], ["O", "1a", 0.8178, 0.1737, 0.6863], ["O", "1a", 0.878, 0.4936, 0.9987]], "relaxed_in": "r²SCAN+U (U = 2.5 eV on Fe)", "starting_structure": "a calculated one from the Alexandria database"}, "ground_state": {"method": "r²SCAN+U", "program": "dft", "energy_above_hull_meV_per_atom": 110, "magnetic_order": "ferrimagnetic"}, "notes_on_the_results": {"notes": ["Where the asymmetry is near 1, Vzz's sign and axis say little.", "The remaining notes are on the crystal's structure and ground state.", "The crystal's relaxation moved far from the starting structure.", "The crystal's relaxation began in space group Pmn2_1 with 20 atoms in the primitive cell, and didn't keep that symmetry.", "Against the structure on which the magnetic orders were first compared, the lowest one's relaxation strains the crystal by up to 1.6% and shifts atoms by up to 0.34 Å.", "The electrons with a U may settle in several states, and this is the lowest that a search found in this cell."]}, "run_times": {"this_property": ["r²SCAN+U single point with electric field gradients (20 atoms, 192 k-points, spin-polarised): 76 s on 16 vCPUs (AMD EPYC)."]}}